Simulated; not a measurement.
{"formula": "Mg3Rh2Zn", "space_group": "Cmmm", "property": "orbital make-up of the electronic states", "method": {"name": "r²SCAN, with Löwdin's projections of the states", "program": "our DFT code", "known_error": "In our tests on 61 crystals, our DFT code and VASP agreed within 0.05 eV on a centre and 1 point on a share nine times in ten, but another choice of orbitals often changes a share by 10 to 60% of itself, and typically moves a centre by 0.1 eV, or by 0.3 for an early metal's d and 0.7 for a metal's p."}, "notes": ["Our DFT code projects the states on free atoms' orbitals, made orthogonal by Löwdin's method, and our own script averages over energy, so counts and shares are approximate.", "A shell's centre is the mean energy of the middle 80% of its filled states, over all its element's atoms, and its marks are the means around their 10% and 90% points. Its count includes its share of the bonds, so a formally empty shell has one too.", "In our tests against measurement (in arXiv:1505.05245 and arXiv:2007.11150), r²SCAN put the d states of Zn and Cd 1.6 to 3.2 eV too high.", "Energies are from the Fermi level, and states are counted down to −12 eV, or −17 for Zn 3d. A shell may have gaps between its marks, so its centre is a mean and needn't be a level. Weight in a distant band can pull a mark far out, and the centre too.", "Densities of states are of both spins, and are converged to about 5%, except beside narrow peaks and in dips. Those at the Fermi level are averaged over about 0.1 eV, so beside a steep edge they take in its tail."], "caution": "Some of these results are doubtful; see the notes after them.", "values": {"filled_shells": {"Rh 4d": {"electrons_per_atom": 8.9, "centre_eV": -2.21, "lower_mark_eV": -3.5, "upper_mark_eV": -1.2}, "Zn 3d": {"electrons_per_atom": 10.0, "centre_eV": -7.72, "lower_mark_eV": -7.9, "upper_mark_eV": -7.6}}, "states_at_the_fermi_level_per_eV_per_atom": 0.5, "mean_states_per_eV_per_atom_in_ranges_from_the_fermi_level": {"−1.5 to 0 eV": 0.61, "−0.3 to 0 eV": 0.36, "0 to 0.3 eV": 0.44, "0 to 1.5 eV": 0.36}, "shares_at_the_fermi_level_percent": {"Rh 4d": 49, "the rest": 51}, "states_at_the_fermi_level_per_eV_per_atom_of_its_element": {"Rh 4d": 0.74, "Zn 3d": 0.013}}, "structure": {"cell": {"a": 4.335, "b": 13.027, "c": 3.252}, "sites": [["Mg", "2a", 0, 0, 0], ["Mg", "4i", 0, 0.3241, 0], ["Rh", "4j", 0, 0.1582, 0.5], ["Zn", "2c", 0.5, 0, 0.5]], "relaxed_in": "r²SCAN", "starting_structure": "a calculated one from the Alexandria database"}, "ground_state": {"method": "r²SCAN", "program": "our DFT code", "energy_above_hull_meV_per_atom": 41, "magnetic_order": "none"}, "notes_on_the_results": {"notes": ["Within 1.5 eV of the Fermi level the density of states, per eV and atom and averaged over about 0.1 eV, is highest (1.52) at −1.30 eV. Within 1.5 eV of the Fermi level it is lowest (0.23) at −0.40 eV.", "The rest of the states lies in shells that aren't named, such as most elements' outer s, or in no orbital, as between the atoms. At the Fermi level it is so large that the named shells are a poor description. Most metals' empty p shells aren't projected on, so their neighbours' counts and shares take in part of that weight."]}, "run_times": {"this_property": ["Our DFT code, r²SCAN single point with density of states (6 atoms, 891 k-points, 5,120-point k-mesh for the density of states): 15 s on 16 vCPUs (AMD EPYC)."]}}